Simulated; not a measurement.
{"material": "amorphous SiO₂/largely crystalline HfO₂ with an oxide layer of 75% Sn and 25% Ag", "family": "dipole layers between amorphous silica and largely crystalline hafnia", "design": {"dopant": "Sn", "codopant": "Ag", "share": 25}, "added_cations_1e14_per_cm2": {"Ag": 1.81, "Sn": 5.44}, "method": "Learned potentials made this structure. NEP89 quenched the two films, and PET-MAD relaxed them, and then, with every mass set to 25 u, melted the middle of the stack at 5000 K, held it at 3200 K for 4.5 ps, cooled it to 1400 K in 9 ps and then to 100 K, and relaxed it. r²SCAN at 500 eV (PAW, Γ point, dipole correction) then relaxed it for up to 12 steps, towards 0.12 eV/Å. Atoms tagged 0 stayed where the potentials put them, and those tagged 2 moved as one body. The undoped stacks' and crystalline oxides' values were calculated beforehand in the DFT code, with the same PAW files. A threshold shift is the vacuum step of a blank, which is the same stack with a layer of HfO₂, less this stack's.", "check_against_measurements": "This method missed its check: for six elements, differences between mean shifts were 0.32 V off, where 0.25 was allowed and predicting no change gives 0.44. That supports a large change's direction, and not its size. The other quantities are unchecked. No measured shift was compared for Ag. No measured shift was compared for Sn.", "limits": "There is no silicon channel, gate metal or fixed charge, and the layer was put at the interface by hand. The potentials have no explicit long-range electrostatics. PET-MAD's energies favour large dipoles more than r²SCAN's do, so it probably exaggerates differences between layers. The slab's free faces can set its gap. The melt's height is fixed by an assumed volume for each oxide, which the added thickness mostly repeats.", "note": "This is one small glass. Its step scatters from glass to glass by 0.6 to 1.2 V, depending on the layer, so only the mean of many is a prediction. A state's shares are as the DFT code divides it among the atoms, and another division would give other shares.", "zero_of_the_shifts": "The blank only adds HfO₂ to HfO₂, which should shift nothing, yet its vacuum step lies 0.26 ± 0.05 V from that of the stack with no layer, for an unknown cause. So the zero of these shifts is unsure by about that much, and those from the blank were mostly more negative than the measured ones. This layer's mean shift is negative from the blank and positive from the stack with no layer, so the calculation doesn't show which way it moves a threshold.", "threshold_shift_of_all_cells_V": {"mean": -0.268, "standard_error": 0.071, "cells": 116, "mean_from_the_stack_with_no_layer": 0.018}, "r2SCAN": {"vacuum_step_hafnia_less_silica_eV": -0.548, "slab_gap_eV": 2.167, "highest_filled_state_shares": {"O": 0.51, "Si": 0.0, "Hf": 0.02, "Sn": 0.01, "Ag": 0.45}, "lowest_empty_state_shares": {"O": 0.57, "Si": 0.04, "Hf": 0.03, "Sn": 0.29, "Ag": 0.07}, "threshold_shift_V": -0.945, "largest_force_left_eV_per_angstrom": 0.079, "dopants": {"Ag": {"effective_coordination_number": 4.15, "oxygen_bond_angstrom": 2.415, "share_of_its_oxygens_on_Si": 0.12, "share_of_its_oxygens_on_Hf": 0.88}, "Sn": {"effective_coordination_number": 4.55, "oxygen_bond_angstrom": 2.001, "share_of_its_oxygens_on_Si": 0.36, "share_of_its_oxygens_on_Hf": 0.55}}, "Si_O_Si_bridges": 42, "oxygens_on_one_Si": 12, "O_O_bonds": 0}, "HSE06_on_that_structure": {"vacuum_step_hafnia_less_silica_eV": -0.626, "slab_gap_eV": 3.295}, "structure_from_the_learned_potentials": {"cell_angstrom": [10.5, 10.5, 29.0], "elements": "O Si Si O O Si Si O O Si O O Si O O O O O Si O O O O O O O O O Si O O Si O O O Si Si O O O Si O O O Si O O Si O O Si Si Si O Si O O O O Si O O Si Si Si O Si Si O O O O Hf Hf O Hf Hf O O O Hf Hf O O O O O O O O O O Hf O O O Hf Hf Hf O O O O O O Hf O Hf O O O O O O O O O Hf Hf Hf O O O Hf O O O Hf O O Hf Hf Hf O O Hf O O Hf O O Hf O Hf Sn Sn O O Sn Sn O Ag Sn Ag O O O O O O Sn O O O O", "tags": "100010111110100100110000101010101110111100001000010111000110101000100110121112112212122212122221121221112221121211222221211111121211212222111122111111111111111111111", "positions_angstrom": [[10.337, 0.237, 9.809], [2.773, 7.508, 6.066], [5.548, 6.995, 6.87], [3.584, 1.217, 7.811], [4.048, 2.882, 9.767], [3.217, 6.475, 8.576], [9.763, 5.332, 10.614], [2.191, 1.12, 10.048], [4.525, 0.168, 10.101], [7.676, 10.489, 11.238], [6.422, 3.035, 10.499], [2.497, 7.604, 7.665], [4.613, 6.636, 10.905], [8.548, 8.969, 5.908], [0.393, 4.509, 6.645], [3.738, 9.486, 12.445], [6.854, 7.806, 7.382], [10.115, 5.268, 9.008], [3.64, 1.35, 9.417], [8.168, 1.496, 11.678], [9.142, 8.653, 8.478], [6.147, 5.694, 6.108], [2.276, 0.732, 5.678], [8.913, 0.657, 7.445], [3.129, 6.667, 10.175], [10.33, 0.14, 5.301], [9.546, 2.282, 14.552], [8.212, 4.478, 7.352], [1.0, 8.555, 16.273], [4.796, 1.503, 5.528], [8.464, 2.414, 9.194], [2.027, 4.667, 6.598], [5.211, 8.134, 10.589], [2.871, 4.286, 17.896], [5.299, 5.279, 10.321], [0.05, 9.358, 8.899], [5.345, 3.836, 9.595], [4.649, 6.538, 12.476], [8.77, 9.334, 11.57], [6.268, 10.125, 11.972], [6.69, 4.342, 6.809], [7.545, 0.778, 5.185], [4.416, 7.71, 5.914], [2.776, 3.269, 6.189], [0.853, 0.916, 10.881], [5.593, 3.934, 7.951], [2.401, 5.958, 5.63], [9.656, 5.201, 7.46], [9.346, 6.672, 6.849], [1.072, 0.096, 12.307], [8.824, 0.057, 5.913], [4.892, 9.584, 11.26], [9.822, 8.133, 11.296], [0.495, 8.381, 10.142], [1.202, 10.078, 6.006], [2.55, 5.073, 8.086], [4.798, 6.534, 8.23], [9.033, 6.774, 10.925], [2.173, 1.852, 14.591], [6.364, 1.635, 5.942], [0.532, 5.285, 11.619], [6.475, 1.238, 7.524], [7.999, 2.809, 10.699], [3.366, 1.736, 6.296], [7.773, 1.135, 8.507], [0.888, 9.844, 7.596], [8.838, 7.093, 15.681], [8.456, 7.984, 7.174], [6.737, 3.186, 5.697], [9.458, 6.07, 14.551], [7.387, 0.056, 9.643], [1.851, 8.677, 5.412], [4.729, 4.122, 19.389], [4.647, 2.153, 23.389], [9.351, 7.626, 19.433], [8.109, 9.468, 19.349], [0.912, 8.234, 19.68], [2.896, 1.004, 23.814], [6.72, 7.651, 18.681], [4.296, 2.563, 16.058], [2.894, 10.07, 22.286], [6.4, 10.069, 22.284], [1.178, 4.165, 14.213], [4.647, 3.406, 21.808], [4.126, 6.776, 19.095], [6.399, 8.696, 23.754], [9.897, 8.695, 23.766], [8.158, 8.658, 21.803], [8.609, 6.2, 17.03], [2.895, 6.257, 23.815], [2.359, 7.022, 13.694], [4.647, 0.681, 21.999], [9.894, 4.815, 22.29], [8.146, 5.934, 21.995], [6.398, 1.004, 23.812], [2.379, 1.407, 17.569], [8.101, 6.056, 18.933], [4.646, 7.403, 23.386], [0.64, 0.795, 18.428], [1.139, 8.657, 21.803], [8.149, 3.408, 21.806], [0.178, 2.478, 19.465], [5.351, 5.008, 17.615], [3.3, 5.041, 15.556], [1.146, 0.685, 21.997], [2.894, 4.817, 22.293], [4.646, 5.931, 22.0], [8.674, 2.849, 19.804], [5.533, 0.003, 15.923], [6.398, 3.445, 23.761], [4.616, 9.58, 18.027], [8.149, 0.684, 21.994], [10.217, 10.002, 19.949], [9.954, 8.274, 15.88], [1.146, 3.406, 21.81], [2.893, 8.697, 23.754], [6.397, 6.256, 23.813], [8.149, 2.151, 23.388], [6.397, 4.818, 22.29], [3.29, 6.246, 17.38], [4.648, 8.656, 21.803], [1.413, 6.425, 18.925], [2.764, 9.284, 20.065], [4.677, 8.555, 19.726], [9.757, 4.875, 20.09], [8.198, 1.069, 19.346], [8.34, 3.875, 18.168], [8.148, 7.403, 23.386], [0.198, 7.925, 12.681], [9.892, 3.443, 23.764], [6.192, 8.693, 16.708], [2.292, 3.356, 16.026], [1.143, 7.404, 23.387], [2.884, 4.461, 20.26], [9.894, 6.252, 23.815], [9.897, 10.065, 22.288], [9.897, 1.0, 23.815], [1.144, 5.932, 21.999], [1.154, 4.411, 19.202], [5.841, 5.065, 14.465], [4.594, 7.374, 16.032], [9.244, 3.015, 16.439], [2.897, 3.446, 23.765], [1.146, 2.15, 23.392], [1.914, 8.979, 13.182], [0.637, 2.323, 13.459], [6.556, 4.803, 20.095], [0.374, 2.341, 11.505], [5.779, 3.926, 16.028], [0.62, 5.942, 13.489], [8.731, 4.173, 11.101], [7.993, 0.439, 15.475], [4.293, 6.303, 14.343], [4.039, 0.53, 14.32], [1.634, 9.491, 15.079], [6.316, 9.763, 20.227], [0.999, 9.262, 17.781], [0.556, 3.844, 17.067], [7.316, 2.775, 15.926], [7.78, 9.666, 17.44], [4.412, 0.999, 17.411], [5.01, 2.286, 18.807], [1.826, 7.199, 16.427], [7.425, 7.829, 15.356], [9.887, 1.26, 17.059]]}, "structure_after_r2SCAN": {"cell_angstrom": [10.5, 10.5, 29.0], "elements": "O Si Si O O Si Si O O Si O O Si O O O O O Si O O O O O O O O O Si O O Si O O O Si Si O O O Si O O O Si O O Si O O Si Si Si O Si O O O O Si O O Si Si Si O Si Si O O O O Hf Hf O Hf Hf O O O Hf Hf O O O O O O O O O O Hf O O O Hf Hf Hf O O O O O O Hf O Hf O O O O O O O O O Hf Hf Hf O O O Hf O O O Hf O O Hf Hf Hf O O Hf O O Hf O O Hf O Hf Sn Sn O O Sn Sn O Ag Sn Ag O O O O O O Sn O O O O", "tags": "100010111110100100110000101010101110111100001000010111000110101000100110121112112212122212122221121221112221121211222221211111121211212222111122111111111111111111111", "positions_angstrom": [[10.338, 0.245, 9.76], [2.773, 7.508, 6.066], [5.548, 6.995, 6.87], [3.584, 1.217, 7.811], [4.021, 2.931, 9.762], [3.217, 6.475, 8.576], [9.781, 5.315, 10.608], [2.269, 0.984, 10.014], [4.698, 0.299, 10.036], [7.732, 10.466, 11.224], [6.413, 3.029, 10.503], [2.497, 7.604, 7.665], [4.739, 6.734, 10.798], [8.548, 8.969, 5.908], [0.393, 4.509, 6.645], [3.75, 9.511, 12.19], [6.854, 7.806, 7.382], [10.115, 5.268, 9.008], [3.684, 1.382, 9.403], [8.179, 1.483, 11.664], [9.142, 8.653, 8.478], [6.147, 5.694, 6.108], [2.276, 0.732, 5.678], [8.913, 0.657, 7.445], [3.195, 6.683, 10.181], [10.33, 0.14, 5.301], [9.64, 2.457, 14.251], [8.212, 4.478, 7.352], [1.154, 8.389, 16.036], [4.796, 1.503, 5.528], [8.443, 2.421, 9.191], [2.027, 4.667, 6.598], [5.265, 8.219, 10.317], [3.086, 4.14, 17.638], [5.351, 5.299, 10.315], [0.05, 9.358, 8.899], [5.352, 3.848, 9.599], [4.978, 6.861, 12.362], [8.836, 9.326, 11.57], [6.324, 10.06, 11.93], [6.69, 4.342, 6.809], [7.545, 0.778, 5.185], [4.416, 7.71, 5.914], [2.776, 3.269, 6.189], [0.896, 0.884, 10.801], [5.593, 3.934, 7.951], [2.401, 5.958, 5.63], [9.656, 5.201, 7.46], [9.346, 6.672, 6.849], [1.083, 0.068, 12.226], [8.824, 0.057, 5.913], [4.977, 9.614, 11.108], [9.867, 8.11, 11.29], [0.524, 8.38, 10.12], [1.202, 10.078, 6.006], [2.55, 5.073, 8.086], [4.798, 6.534, 8.23], [9.066, 6.761, 10.929], [2.28, 1.72, 14.387], [6.364, 1.635, 5.942], [0.606, 5.249, 11.512], [6.475, 1.238, 7.524], [7.996, 2.808, 10.706], [3.366, 1.736, 6.296], [7.773, 1.135, 8.507], [0.888, 9.844, 7.596], [8.998, 6.929, 15.448], [8.456, 7.984, 7.174], [6.737, 3.186, 5.697], [9.609, 5.897, 14.325], [7.447, 0.028, 9.629], [1.851, 8.677, 5.412], [4.934, 3.988, 19.101], [4.872, 1.992, 23.106], [9.557, 7.454, 19.162], [8.339, 9.297, 19.079], [1.136, 8.085, 19.418], [3.12, 0.844, 23.53], [6.908, 7.507, 18.397], [4.448, 2.403, 15.788], [3.118, 9.91, 22.003], [6.624, 9.908, 22.001], [1.47, 4.101, 13.981], [4.871, 3.245, 21.524], [4.35, 6.605, 18.829], [6.623, 8.536, 23.471], [10.121, 8.534, 23.482], [8.382, 8.497, 21.52], [8.803, 6.014, 16.781], [3.119, 6.096, 23.532], [2.559, 6.945, 13.393], [4.871, 0.521, 21.716], [10.119, 4.655, 22.007], [8.371, 5.773, 21.712], [6.622, 0.843, 23.529], [2.524, 1.256, 17.325], [8.295, 5.884, 18.688], [4.871, 7.243, 23.103], [0.726, 0.659, 18.108], [1.363, 8.497, 21.52], [8.373, 3.247, 21.523], [0.397, 2.342, 19.162], [5.561, 4.863, 17.326], [3.521, 4.926, 15.322], [1.37, 0.524, 21.714], [3.118, 4.656, 22.01], [4.87, 5.77, 21.717], [8.891, 2.693, 19.541], [5.703, -0.134, 15.69], [6.622, 3.285, 23.478], [4.811, 9.439, 17.78], [8.373, 0.524, 21.711], [10.439, 9.827, 19.678], [10.114, 8.112, 15.629], [1.37, 3.246, 21.527], [3.117, 8.536, 23.471], [6.621, 6.095, 23.53], [8.373, 1.991, 23.105], [6.621, 4.657, 22.006], [3.451, 6.118, 17.135], [4.872, 8.495, 21.52], [1.649, 6.282, 18.627], [2.989, 9.093, 19.782], [4.91, 8.383, 19.456], [9.972, 4.713, 19.816], [8.555, 0.892, 19.004], [8.506, 3.737, 17.94], [8.372, 7.243, 23.102], [0.292, 7.886, 12.629], [10.117, 3.283, 23.481], [6.396, 8.547, 16.472], [2.465, 3.242, 15.789], [1.368, 7.244, 23.104], [3.104, 4.318, 19.983], [10.118, 6.091, 23.532], [10.121, 9.905, 22.005], [10.121, 0.84, 23.532], [1.368, 5.772, 21.716], [1.372, 4.261, 18.946], [5.932, 4.872, 14.099], [4.768, 7.262, 15.804], [9.402, 3.0, 16.178], [3.121, 3.286, 23.482], [1.37, 1.99, 23.109], [2.019, 8.936, 13.007], [0.782, 2.299, 13.278], [6.768, 4.665, 19.822], [0.457, 2.341, 11.344], [5.894, 3.799, 15.714], [0.824, 5.88, 13.37], [8.741, 4.165, 11.095], [8.041, 0.439, 15.27], [4.482, 6.222, 14.111], [4.224, 0.486, 14.083], [1.814, 9.376, 14.906], [6.55, 9.626, 19.938], [1.178, 9.103, 17.524], [0.747, 3.774, 16.814], [7.461, 2.69, 15.704], [8.005, 9.5, 17.162], [4.549, 0.842, 17.16], [5.2, 2.147, 18.508], [1.962, 7.013, 16.111], [7.574, 7.624, 15.112], [10.093, 1.213, 16.658]]}, "run_times": ["melt and quench of 2 cells with the learned potential PET-MAD, 64 runs (165 atoms): 2,189 to 5,012 s each on 4 vCPUs (AMD EPYC, Intel Xeon).", "r²SCAN relaxation, 127 runs (165 atoms): 136 to 1,533 s each on 16 vCPUs (AMD EPYC, Intel Xeon).", "HSE06 single point, 4 runs (165 atoms): 758 to 1,166 s each on 16 vCPUs (Intel Xeon)."]}